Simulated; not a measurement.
{"film": "W", "face": "W(110)", "precursor": "WH2Cp2", "co_reactants": ["CH3OH"], "abbreviations": {"CpH": "cyclopentadiene, C5H6", "Cp": "cyclopentadienyl, C5H5"}, "about": "A calculated cycle of thermal atomic layer deposition (ALD), in growth on one face of the film itself, so it says nothing of nucleation on another material. Its values are calculated, and use a measurement only where they say so. The precursor and the process may never have been tried, and volatility wasn't calculated. * marks an adsorbed species, (g) a gas and (s) a solid. Formulas show which atoms are joined, and no multiple bonds.", "caveat": "In rev-vdW-DF2's tests of this slab with Cl, CO and an adatom, a finer k-mesh than the energies' moved an energy of adsorption by up to 0.04 eV (2.1%), a wider cell (where the site was the same) by 0.010 eV (0.5%), and more held layers by 0.02 eV (0.8%), where the percentages are of those energies' mean size.", "series": ["Thermal ALD on W(110) with CH3OH, in which the metal's precursor changes", "Thermal ALD on W(110) from WH2Cp2, in which the co-reactant changes", "Thermal ALD from WH2Cp2 and CH3OH, in which the film or its face changes"], "conditions": "WH2Cp2 at 10 Pa for 2 s, then CH3OH at 100 Pa for 10 s, each followed by 5 s in vacuum.", "method": {"slab": "The slab was cut from the crystal at rev-vdW-DF2's lattice (a = 3.172 Å), and is 6.7 Å thick, with its lowest 50% of atoms held.", "dft": "Plane-wave PAW DFT in our DFT code. Each adsorbed fragment and each step was calculated alone on a slab about 11 to 14 Å wide. Learned potentials proposed poses and paths, and rev-vdW-DF2 gave the structures and the adsorbates' harmonic vibrations. r²SCAN+rVV10, optB88-vdW and RPBE are single points on those. optB88-vdW is close kin to rev-vdW-DF2, so their agreement shows little. RPBE has no dispersion, and can leave a molecule unbound on those structures, which acts as a false barrier to its landing, so its kinetics means little for bulky precursors.", "network": "The steps were listed by rule: the loss of each ligand, the scissions of small fragments, chosen transfers of H and of ligands, and the ways to volatile products. A step outside that list may be faster. A metal complex or silane that any of our cycles doses is taken only in the pose in which it lands, even where a step makes it on the face. Some have a form that is lower by 0.2 to about 2 eV, so such a step can be far too slow. A larger ligand breaks down only by the one or two routes that a rough search with the learned potential PET-MAD found easiest, and takes H in one order. That choice matters: for one Ru precursor, adding other cycles' carbon fragments cut the growth 7 to 600 times, and the precursor's own deposition thousands of times.", "rates": "Harmonic transition-state theory, on the adsorbates' own modes less a saddle's lowest, with those under 50 cm⁻¹ raised to that, and ideal gases with their full entropy. There's no tunnelling, and equivalent paths count once. Diffusion and a molecule's landing in its adsorbed state are assumed to have no barrier. An atom joins or leaves a solid, with no barrier, as a bare adatom. On a flat face a lone one usually lies well above the solid, so the last ligand may leave more easily at a real step or island. A metal atom can also do so with one of the face's O, as at a kink, and in a further run with one halogen. Either can give etching, which may or may not be real. Where DFT's layers of a compound film's own elements, or of Al or Zn, gather into islands, atoms also pass straight between those and the solids, which can speed etching as well as growth, though a step's values are a lone adatom's. Other atoms first have to leave theirs.", "simulation": "Our own mean-field rate equations, with 15 sites a nm² and nothing fitted to measurements, ran from the clean face for up to 100 cycles. Residues can go on building up for thousands, so even a growth that isn't marked as still changing may later fall, or stop. By-products never return, one with a metal, Si or B but no C or H leaves no faster than its vapour pressure in that functional allows (where it isn't also a reactant, and the calculated solids and 100 Pa of O2 can make it up; RPBE's is often many powers of ten above the others', and can give false etching), and the face keeps its structure. In a cycle, residues stay on top and block the face, and a solid that their chemical potentials favour is only noted. The precursor was also run by itself, on the steps that all its cycles on this face share, and once more with its metal's carbides, nitrides, oxides and phosphides free to grow and one atomic layer of the film within reach. Any carbon of its own can also become graphite, with no barrier, in a third such run, and in no other. In those three its own O, and its N except on a nitride, are crowded as its other fragments are. No other solid has a surface of its own, so the model can miss the growth of an oxide that ends a real window. The cycles ended sooner only where they repeated exactly, or were very slow to integrate. Any others are marked as still changing if their deposit varied by over 5% plus 0.005 atoms a nm² in the last 30, unless they swing. A swing's mean can depend on the time steps. Bare foreign adatoms that are under 1e-20 a site name no solid, unless the face also holds islands of them, or bare carbon chains.", "crowding": "A fragment's binding weakens as in DFT's layers of it, or of one with the same two or more atoms other than H, and steeply beyond the densest, which a small cell can make too sharp for a large ligand. Any other, and NH3, is raised by the layer's spreading pressure times its van der Waals footprint, and if it's volatile by at most its binding. Any attraction in DFT's layers is left out, unless single atoms gather into islands. A gas with a calculated vapour pressure counts as volatile above 1e-4 Pa, a sharp switch that can itself start or stop the growth. Only this cycle's own layers lend their curves, so another cycle on this face may crowd the same fragment differently. A molecule that may lie on top of the layer takes almost no room, so one that evaporates slowly can pile up past a layer. A metal complex's saddle is raised as its reactants are, and any other by the mean of its two sides. There are no hydrogen bonds between unlike species, so NH3 and H2O are hindered too much. In 5678 of our rev-vdW-DF2 calculations of a fragment or a saddle in a layer of another, made after this rule was chosen, the mean rise was 0.52 eV, and 0.80 eV by this rule, whose mean error was 0.50 eV (77% of the rises' mean size). 40% of those layers were of O, CO, Cl or F, and 75% on pure metals. A full layer can jam, since a step's products need their whole size in it, which can give a false lack of growth. Growth can be very sensitive to those sizes: making one residue 7% smaller cut one cycle's a hundredfold, and giving fragments that differ only in H their own sizes, in place of one, moved some onsets by over 200 K, in several functionals alike. The model also assumes that H crowds only H, that bare metal atoms crowd only each other, that a co-reactant's own O, N, halogen, Si, B, Al or Zn species crowd only each other (but for O beside a halide or oxide precursor), and that all the rest crowd each other. In DFT's layers those groups do crowd each other. The assumption stands in for a real layer's defects and for reactions on top of it, so the groups' amounts can add up to more than a real face holds. One further run has a single group. Where a layer was calculated in two cells, and its lone fragment binds more strongly in the wider one than in the narrower, that gain is left out, as is any smaller repulsion."}, "checks_against_measurements": ["This model missed our pass mark against published processes (70% of each outcome right, and temperatures within 50 K, better than guessing their median and 75% in order). So did an earlier version, whose cases guided its changes. It ran at its own doses, on flat faces, and is fitted to no case, but wasn't built blind to any. Growth counted, self-limited or not, at any temperature that the paper tried, unless one foreign solid stayed favoured. The figures are rev-vdW-DF2's. Its new cases are too few for a pass. Of 6 processes that grew the metal, it grew it in 3, but all of those are just old cases with one more dose. In 6 that grew an oxide or a nitride, it grew no metal, but nothing else either. For 7 precursors, its temperatures of decomposition were a mean 219 K from the published ones (42% of the absolute temperature; +162 K with its sign), or 120 K (23%; +40 K) if their carbon can become graphite, against 85 K for guessing their median. Many of the published ones are only upper bounds, and one is disputed. On the old cases, which are no test of the changes, it grew the metal in 19 of the 24 that did (RPBE in 4, and rev-vdW-DF2 in 2 if every adsorbate crowds every other), and wrongly in 3 of the 11 that didn't. It was off by 78 K (16%; +58 K) in 18 lowest reported temperatures of growth, against 47 K for guessing, and by 267 K (50%; +255 K) in 8 of decomposition, or 126 K (24%; +37 K) with graphite, against 86 K. Temperatures outside 50 to 650 °C count as those ends, and without graphite 9 of the 15 precursors didn't decompose below 650 °C. Most of the processes that grew the metal burn the ligands of Ru, Rh or Ir, and none confirms the model's growth from a chloride, or of a silicide or an aluminide.", "The model also missed our pass mark on published processes for Co, Cu, Ni, Pt, W and four nitrides, with no silicide or aluminide among them. They were listed beforehand, but the model was then changed after runs on closely related cycles, and a few weren't calculated. In rev-vdW-DF2 it grew the metal in 13 of 15 that did (7 if every adsorbate crowds every other, and 4 in RPBE), though two of those were only a Cu precursor's own decomposition. The count stayed at 13 until more of nitrogen's steps were added, which made it 14, but that came after these results had been seen, so the gain is no test. It grew the metal in just 2 of 12 more that had been set aside as poorer tests. It grew a conducting nitride in 2 of 10 that did, and only from 450 °C. Of 28 that gave an oxide, another nitride or nothing, it wrongly grew the conductor in 11 (4 with that crowding), and nothing in 14. With O₂ or O₃ as the only co-reactant, all 12 processes of Co, Cu, Ni and W really gave oxides, but it gave the metal in 7. It was off by a mean 122 K (23% of the absolute temperature; +89 K with its sign) in 11 lowest reported temperatures of growth, most of all on the nitrides, against 79 K for guessing their median. In 11 temperatures of decomposition, many only bounds and none on Cu or Ni, it was off by 264 K (51%; +264 K), or 135 K (26%; +84 K) with graphite, against 66 K. Those figures count as 650 °C the 2 that didn't grow below that, and the 7 that didn't decompose (1 with graphite).", "Against the tabulated enthalpies of 26 whole reactions of 12 precursors (halides, carbonyls and RuO₄), for each molecule of precursor, the mean absolute error was 1.57 eV (47% of the mean size) in rev-vdW-DF2, 1.59 (47%) in r²SCAN+rVV10, 1.94 (57%) in optB88-vdW and 1.76 (52%) in RPBE. Every one was too far uphill in every method, so the methods' spread doesn't show this error. VASP repeated three of them in all but RPBE, and was a further 0.05 to 0.36 eV uphill (2% to 13% of the error). In rev-vdW-DF2, 93 differences between them of over 0.3 eV (5.1 on average) were 15% off, and 95% had the right sign. So rev-vdW-DF2 missed our pass mark (0.5 eV and 15%). For 3 that burn two precursors' ligands, the mean absolute error was 5.53 eV (8.9% of the mean size) in rev-vdW-DF2, 4.46 (7.1%) in r²SCAN+rVV10, 5.67 (9.1%) in optB88-vdW and 4.88 (7.8%) in RPBE. So rev-vdW-DF2 missed our pass mark (the same).", "Against 15 barriers of small molecules on Ru, Rh, Ir and NiAl, derived from measurements (three are those of functionals that match molecular beams, one of them RPBE), the mean absolute error was 0.41 eV (46% of the mean size) in rev-vdW-DF2, 0.50 (55%) in r²SCAN+rVV10, 0.35 (39%) in optB88-vdW and 0.16 (18%) in RPBE. On average rev-vdW-DF2 put the 7 from the gas 0.56 eV (77%) too low, the 5 splittings on the surface 0.29 eV (31%) too low and the 3 recombinations 0.28 eV (22%) too high. In rev-vdW-DF2, 29 differences between them of over 0.2 eV (0.87 on average) were 58% off, and 86% had the right sign. So rev-vdW-DF2 missed our pass mark (0.2 eV and 25%, with differences under 50% off and 85% right in sign). RPBE met it. Trends between faces are barely tested. No measured case had a halogen, a precursor or a large ligand, or was on Mo or a silicide.", "Against 9 binding energies of H, O and small molecules on Ru, Rh and Ir, derived from measurements, the mean absolute error was 0.33 eV (29% of the mean size) in rev-vdW-DF2, 0.49 (43%) in r²SCAN+rVV10, 0.33 (29%) in optB88-vdW and 0.29 (25%) in RPBE. In rev-vdW-DF2, all of them were too strong. RPBE's error is mostly that of NH₃ and two alkanes, which it binds too weakly or not at all. In rev-vdW-DF2, 7 differences between them of over 0.2 eV (0.61 on average) were 25% off, and 100% had the right sign. So rev-vdW-DF2 missed our pass mark (0.2 eV and 25%, with differences under 50% off and 85% right in sign). Trends between faces are barely tested. No measured case had a halogen, a precursor or a large ligand, or was on Mo or a compound."], "this_network": {"fragments": 64, "steps": {"with a saddle": 94, "with no saddle on their lowest proposed path": 2, "with an estimated top": 1, "left out for want of a value": 2}, "layers": 12, "left_out": ["WH* + H* → W* + H2*", "WH2* + H* → WH* + H2*"]}, "how_steps_are_given": "Each functional's list is the reaction energy and the barrier (electronic, in eV), and log10 of the rate constant per second at 200, 300 and 400 °C. All are for the bare face, and count from reactants that lie apart, so crowding changes them. A rate is the constant times each reactant's coverage, and a landing's is for one site at its dose's pressure. The bonds and the prefactor are rev-vdW-DF2's, and the prefactor goes with the electronic barrier at 300 °C. The lists of fastest steps rank only scissions, chosen transfers and desorption, and not additions or most other reverse steps, which may be faster.", "cycle": {"simulation": "rev-vdW-DF2's at 400 °C", "outcome": "no growth of W, with solid C favoured", "route": "A closed route for one unit of film, which doesn't run at any useful rate. It's pieced together from the commonest steps in any of that simulation's cycles, with a preference for taking up a co-reactant and for ordinary by-products.", "net": {"reaction": "WH2Cp2(g) + 4 CH3OH(g) → W(s) + 5 C2H4(g) + 4 HCHO(g)", "electronic energy, and free energy at 200, 300 and 400 °C with each gas at 1 bar, in eV": {"rev-vdW-DF2": [4.25, 0.61, -0.06, -0.71], "r²SCAN+rVV10": [4.8, 1.15, 0.49, -0.17], "optB88-vdW": [3.88, 0.24, -0.43, -1.08], "RPBE": [2.95, -0.7, -1.36, -2.02]}, "agreement": "The functionals disagree on the sign at 300 °C, where they differ by up to 1.85 eV, or 316% of its mean size.", "by_other_methods": {"about": "Enthalpy at 298 K, partly from measurement. The gases and the solid's free atoms are in each method, in Gaussians, with rev-vdW-DF2's vibrations. The atoms condense by their elements' measured enthalpies of sublimation (CRC Handbook, 2000), and a compound forms from its elements in rev-vdW-DF2. It has no spin–orbit coupling, whose lowering of a heavy atom would put deposition further downhill. No rate or simulation uses it. Against the tabulated enthalpies of 12 reductions of gaseous halides and oxides by H₂, the mean absolute error was 0.46 eV (20% of the mean size) in ωB97M-V, 0.55 (23%) in ωB97M(2) and 0.35 (15%) in CCSD(T). So ωB97M-V missed our pass mark (0.5 eV and 15%). On the 26 reactions by which the slabs' methods were checked, the mean absolute error was 0.72 eV (21% of the mean size) in ωB97M-V, 0.85 (25%) in ωB97M(2) and 0.32 (9.4%) in CCSD(T). On the 3 that burn ligands, the mean absolute error was 1.68 eV (2.7% of the mean size) in ωB97M-V, 1.68 (2.7%) in ωB97M(2) and 0.32 (2.1%) in CCSD(T) (on the 1 that gave a value). No scored case had Rh or Ir.", "enthalpy_at_25_°C_eV": {"CCSD(T)": 3.68, "ωB97M-V": 3.6, "ωB97M(2)": 4.47}}}, "doses": [{"dose": "WH2Cp2", "sum": "WH2Cp2(g) + 8 CCHCC* → W(s) + 5 C2H4(g) + 16 C2*", "steps": [{"step": "WH2Cp2(g) → WH2Cp2*", "rev-vdW-DF2": [-5.02, 0.0, 3.7, 3.6, 3.6], "r²SCAN+rVV10": [-5.53, 0.0, 3.7, 3.6, 3.6], "optB88-vdW": [-4.8, 0.0, 3.7, 3.6, 3.6], "RPBE": [-2.82, 0.0, 3.7, 3.6, 3.6]}, {"step": "WH2Cp2* → WHCp2* + H*", "rev-vdW-DF2": [-0.16, 0.25, 11.5, 11.9, 12.2], "r²SCAN+rVV10": [-0.29, 0.2, 12.0, 12.3, 12.5], "optB88-vdW": [-0.1, 0.3, 11.0, 11.5, 11.8], "RPBE": [-0.23, 0.23, 11.7, 12.1, 12.3], "bonds_at_the_saddle": "W–H 2.35 Å", "log10_prefactor": 14.1}, {"step": "WHCp2* → WCp2* + H*", "rev-vdW-DF2": [-0.19, 0.14, 12.1, 12.2, 12.4], "r²SCAN+rVV10": [-0.31, 0.14, 12.1, 12.3, 12.4], "optB88-vdW": [-0.13, 0.18, 11.6, 11.9, 12.0], "RPBE": [-0.13, 0.25, 11.0, 11.3, 11.6], "bonds_at_the_saddle": "W–H 2.36 Å", "log10_prefactor": 13.5}, {"step": "WCp2* → W(cyclo[CCHCHCHCH])(Cp)* + H*", "rev-vdW-DF2": [-0.73, 0.35, 10.6, 11.0, 11.3], "r²SCAN+rVV10": [-0.8, 0.35, 10.6, 11.0, 11.3], "optB88-vdW": [-0.79, 0.42, 9.8, 10.4, 10.8], "RPBE": [-0.84, 0.43, 9.7, 10.3, 10.7], "bonds_at_the_saddle": "C–H 1.53 Å", "log10_prefactor": 14.1}, {"step": "W(cyclo[CCHCHCHCH])(Cp)* → W(Cp)* + cyclo[CCHCHCHCH]*", "rev-vdW-DF2": [0.56, 0.95, 3.0, 4.7, 6.0], "r²SCAN+rVV10": [0.37, 1.03, 2.1, 4.0, 5.3], "optB88-vdW": [0.55, 0.93, 3.2, 4.9, 6.1], "RPBE": [0.27, 0.86, 3.9, 5.5, 6.6], "bonds_at_the_saddle": "W–C 3.32 Å", "log10_prefactor": 13.1}, {"step": "W(Cp)* → W* + (Cp)*", "note": "Its lowest proposed path only rose, with no saddle, so the barrier is a lower bound for that path.", "rev-vdW-DF2": [-0.06, 0.13, 11.3, 11.3, 11.3], "r²SCAN+rVV10": [-0.09, 0.14, 11.2, 11.2, 11.2], "optB88-vdW": [0.12, 0.33, 9.1, 9.5, 9.8], "RPBE": [0.57, 0.87, 3.4, 4.8, 5.8], "log10_prefactor": 12.4}, {"step": "(Cp)* → CHCHCHCHCH*", "rev-vdW-DF2": [-0.74, 0.48, 8.3, 9.1, 9.6], "r²SCAN+rVV10": [-0.9, 0.47, 8.3, 9.1, 9.6], "optB88-vdW": [-0.66, 0.5, 8.0, 8.9, 9.5], "RPBE": [-0.61, 0.5, 8.0, 8.8, 9.4], "bonds_at_the_saddle": "C–C 1.98 Å", "log10_prefactor": 13.2}, {"step": "cyclo[CCHCHCHCH]* → CHCHCHCHC*", "rev-vdW-DF2": [-1.03, 0.41, 9.3, 10.0, 10.5], "r²SCAN+rVV10": [-1.13, 0.45, 8.9, 9.7, 10.2], "optB88-vdW": [-1.03, 0.42, 9.2, 9.9, 10.4], "RPBE": [-1.02, 0.42, 9.2, 9.9, 10.4], "bonds_at_the_saddle": "C–C 1.94 Å", "log10_prefactor": 13.6}, {"step": "CHCHCHCHCH* → CHCHCHCHC* + H*", "rev-vdW-DF2": [-0.57, 0.38, 9.8, 10.5, 10.9], "r²SCAN+rVV10": [-0.68, 0.43, 9.3, 10.1, 10.6], "optB88-vdW": [-0.63, 0.35, 10.2, 10.8, 11.2], "RPBE": [-0.68, 0.33, 10.4, 10.9, 11.3], "bonds_at_the_saddle": "C–H 1.54 Å", "log10_prefactor": 13.8}, {"step": "CHCHCHCHC* → CHCCHCHC* + H*", "times": "2", "rev-vdW-DF2": [-0.84, 0.3, 10.7, 11.1, 11.3], "r²SCAN+rVV10": [-1.01, 0.26, 11.1, 11.4, 11.6], "optB88-vdW": [-0.77, 0.37, 9.9, 10.4, 10.8], "RPBE": [-0.81, 0.38, 9.8, 10.3, 10.7], "bonds_at_the_saddle": "C–H 1.42 Å", "log10_prefactor": 13.7}, {"step": "CHCCHCHC* → CCHCHC* + CH*", "times": "2", "rev-vdW-DF2": [-0.34, 0.93, 4.2, 5.8, 7.0], "r²SCAN+rVV10": [-0.53, 0.94, 4.1, 5.8, 6.9], "optB88-vdW": [-0.33, 0.95, 4.0, 5.7, 6.9], "RPBE": [-0.42, 0.95, 4.0, 5.7, 6.9], "bonds_at_the_saddle": "C–C 2.03 Å", "log10_prefactor": 14.0}, {"step": "CCHCHC* → CCHCC* + H*", "times": "2", "rev-vdW-DF2": [-0.03, 0.98, 3.6, 5.2, 6.4], "r²SCAN+rVV10": [-0.11, 1.03, 3.1, 4.8, 6.0], "optB88-vdW": [0.05, 1.07, 2.7, 4.5, 5.7], "RPBE": [0.05, 1.08, 2.6, 4.4, 5.6], "bonds_at_the_saddle": "C–H 1.41 Å", "log10_prefactor": 13.9}, {"step": "CCHCC* → CHC* + C2*", "times": "10", "rev-vdW-DF2": [-1.31, 0.26, 10.4, 10.8, 11.1], "r²SCAN+rVV10": [-1.62, 0.16, 11.5, 11.7, 11.9], "optB88-vdW": [-1.29, 0.31, 9.8, 10.4, 10.7], "RPBE": [-1.33, 0.33, 9.7, 10.2, 10.6], "bonds_at_the_saddle": "C–C 1.80 Å", "log10_prefactor": 13.1}, {"step": "CHC* → C2* + H*", "times": "6", "rev-vdW-DF2": [-0.15, 1.0, 3.8, 5.5, 6.7], "r²SCAN+rVV10": [-0.28, 1.04, 3.5, 5.2, 6.4], "optB88-vdW": [-0.13, 1.04, 3.5, 5.2, 6.4], "RPBE": [-0.12, 1.08, 3.0, 4.9, 6.1], "bonds_at_the_saddle": "C–H 1.61 Å", "log10_prefactor": 14.3}, {"step": "CHC* + H* → C2H2*", "times": "4", "rev-vdW-DF2": [0.01, 1.15, 1.4, 3.6, 5.1], "r²SCAN+rVV10": [0.11, 1.32, -0.4, 2.1, 3.8], "optB88-vdW": [-0.02, 1.16, 1.4, 3.5, 5.0], "RPBE": [-0.02, 1.19, 1.0, 3.2, 4.8], "bonds_at_the_saddle": "C–H 1.66 Å", "log10_prefactor": 13.7}, {"step": "2 CH* → C2H2*", "rev-vdW-DF2": [0.2, 1.28, -1.0, 1.4, 3.1], "r²SCAN+rVV10": [0.34, 1.43, -2.7, 0.0, 1.9], "optB88-vdW": [0.21, 1.29, -1.2, 1.3, 3.0], "RPBE": [0.24, 1.33, -1.6, 0.9, 2.7], "bonds_at_the_saddle": "C–C 1.97 Å", "log10_prefactor": 12.6}, {"step": "C2H2* + H* → CH2CH*", "times": "5", "rev-vdW-DF2": [1.31, 1.4, -2.4, 0.3, 2.2], "r²SCAN+rVV10": [1.52, 1.56, -4.1, -1.1, 1.0], "optB88-vdW": [1.26, 1.39, -2.2, 0.4, 2.3], "RPBE": [1.32, 1.41, -2.5, 0.2, 2.1], "bonds_at_the_saddle": "C–H 1.23 Å", "log10_prefactor": 12.6}, {"step": "CH2CH* + H* → C2H4*", "times": "5", "rev-vdW-DF2": [0.65, 0.96, 3.0, 4.8, 6.0], "r²SCAN+rVV10": [0.75, 1.08, 1.7, 3.7, 5.2], "optB88-vdW": [0.61, 0.95, 3.1, 4.8, 6.1], "RPBE": [0.62, 0.96, 2.9, 4.7, 6.0], "bonds_at_the_saddle": "C–H 1.65 Å", "log10_prefactor": 13.2}, {"step": "C2H4* → C2H4(g)", "times": "5", "rev-vdW-DF2": [1.88, 1.88, -3.1, 0.4, 2.8], "r²SCAN+rVV10": [2.23, 2.23, -6.9, -2.7, 0.2], "optB88-vdW": [1.7, 1.7, -1.3, 1.9, 4.1], "RPBE": [1.05, 1.05, 5.6, 7.6, 9.0], "log10_prefactor": 16.9}, {"step": "W* → W(s)", "reaction_energy_eV": {"rev-vdW-DF2": -1.3, "r²SCAN+rVV10": -1.36, "optB88-vdW": -1.22, "RPBE": -1.2}}]}, {"dose": "CH3OH", "sum": "4 CH3OH(g) + 16 C2* → 8 CCHCC* + 4 HCHO(g)", "steps": [{"step": "CH3OH(g) → CH3OH*", "times": "4", "rev-vdW-DF2": [-0.9, 0.0, 5.2, 5.1, 5.1], "r²SCAN+rVV10": [-1.05, 0.0, 5.2, 5.1, 5.1], "optB88-vdW": [-0.92, 0.0, 5.2, 5.1, 5.1], "RPBE": [-0.32, 0.0, 4.8, 4.4, 4.2]}, {"step": "CH3OH* → CH3O* + H*", "times": "4", "rev-vdW-DF2": [-1.48, 0.32, 10.9, 11.2, 11.4], "r²SCAN+rVV10": [-1.67, 0.31, 10.9, 11.2, 11.4], "optB88-vdW": [-1.46, 0.37, 10.3, 10.7, 11.0], "RPBE": [-1.22, 0.47, 9.3, 9.9, 10.3], "bonds_at_the_saddle": "O–H 1.19 Å", "log10_prefactor": 14.0}, {"step": "CH3O* → HCHO* + H*", "times": "4", "rev-vdW-DF2": [-0.39, 0.85, 5.1, 6.4, 7.3], "r²SCAN+rVV10": [-0.58, 0.86, 5.0, 6.3, 7.3], "optB88-vdW": [-0.25, 0.93, 4.2, 5.7, 6.7], "RPBE": [-0.3, 0.9, 4.5, 5.9, 6.9], "bonds_at_the_saddle": "C–H 1.50 Å", "log10_prefactor": 13.9}, {"step": "HCHO* → HCHO(g)", "times": "4", "rev-vdW-DF2": [2.47, 2.47, -8.6, -4.1, -1.0], "r²SCAN+rVV10": [2.85, 2.85, -12.6, -7.4, -3.8], "optB88-vdW": [2.38, 2.38, -7.6, -3.3, -0.3], "RPBE": [1.67, 1.67, 0.0, 3.0, 5.1], "log10_prefactor": 17.6}, {"step": "C2* + H* → CHC*", "times": "8", "rev-vdW-DF2": [0.15, 1.16, 1.2, 3.4, 4.9], "r²SCAN+rVV10": [0.28, 1.31, -0.4, 2.0, 3.7], "optB88-vdW": [0.13, 1.17, 1.1, 3.3, 4.8], "RPBE": [0.12, 1.2, 0.8, 3.0, 4.6], "bonds_at_the_saddle": "C–H 1.61 Å", "log10_prefactor": 13.6}, {"step": "CHC* + C2* → CCHCC*", "times": "8", "rev-vdW-DF2": [1.31, 1.57, -3.6, -0.7, 1.4], "r²SCAN+rVV10": [1.62, 1.78, -5.8, -2.5, -0.2], "optB88-vdW": [1.29, 1.6, -3.9, -0.9, 1.2], "RPBE": [1.33, 1.66, -4.5, -1.4, 0.7], "bonds_at_the_saddle": "C–C 1.80 Å", "log10_prefactor": 13.1}]}]}, "competing_reactions": {"fastest_steps_of_each_reactant_and_ligand": {"WH2Cp2*": [{"step": "WH2Cp2* → WHCp2* + H*", "values": "as above"}, {"step": "WH2Cp2* → WH2(Cp)* + (Cp)*", "rev-vdW-DF2": [-0.29, 0.46, 8.0, 8.8, 9.4], "r²SCAN+rVV10": [-0.49, 0.41, 8.6, 9.4, 9.8], "optB88-vdW": [-0.3, 0.52, 7.5, 8.4, 9.0], "RPBE": [-0.63, 0.4, 8.7, 9.4, 9.9], "bonds_at_the_saddle": "W–C 2.75 Å", "log10_prefactor": 12.9}, {"step": "WH2Cp2* → WH2(cyclo[CCHCHCHCH])(Cp)* + H*", "rev-vdW-DF2": [-0.81, 0.75, 6.8, 8.0, 8.8], "r²SCAN+rVV10": [-0.9, 0.83, 6.0, 7.3, 8.3], "optB88-vdW": [-0.81, 0.79, 6.4, 7.7, 8.6], "RPBE": [-0.84, 0.8, 6.3, 7.6, 8.5], "bonds_at_the_saddle": "C–H 1.69 Å", "log10_prefactor": 14.6}, {"step": "WH2Cp2* → WH2Cp2(g)", "rev-vdW-DF2": [5.02, 5.02, -36.2, -26.7, -20.1], "r²SCAN+rVV10": [5.53, 5.53, -41.6, -31.2, -24.0], "optB88-vdW": [4.8, 4.8, -33.9, -24.9, -18.5], "RPBE": [2.82, 2.82, -12.7, -7.4, -3.7], "log10_prefactor": 17.4}], "CH3OH*": [{"step": "CH3OH* → CH3O* + H*", "values": "as above"}, {"step": "CH3OH* → CH3OH(g)", "rev-vdW-DF2": [0.9, 0.9, 7.2, 8.7, 9.7], "r²SCAN+rVV10": [1.05, 1.05, 5.6, 7.4, 8.6], "optB88-vdW": [0.92, 0.92, 7.0, 8.5, 9.6], "RPBE": [0.32, 0.32, 13.0, 13.1, 13.1], "log10_prefactor": 16.6}, {"step": "CH3OH* → CH2OH* + H*", "rev-vdW-DF2": [-0.6, 0.72, 5.8, 6.8, 7.6], "r²SCAN+rVV10": [-0.8, 0.72, 5.8, 6.9, 7.6], "optB88-vdW": [-0.48, 0.82, 4.7, 6.0, 6.9], "RPBE": [-0.35, 0.91, 3.8, 5.2, 6.2], "bonds_at_the_saddle": "C–H 1.46 Å", "log10_prefactor": 13.2}], "(Cp)*": [{"step": "(Cp)* → CHCHCHCHCH*", "values": "as above"}, {"step": "(Cp)* → cyclo[CCHCHCHCH]* + H*", "rev-vdW-DF2": [-0.29, 0.91, 5.3, 6.8, 7.8], "r²SCAN+rVV10": [-0.45, 0.95, 4.9, 6.5, 7.5], "optB88-vdW": [-0.25, 0.95, 4.9, 6.5, 7.5], "RPBE": [-0.27, 0.94, 5.1, 6.6, 7.6], "bonds_at_the_saddle": "C–H 1.63 Å", "log10_prefactor": 14.8}]}, "the_precursor_alone": {"about": "One dose and purge of the precursor on the clean face at 400 °C, in rev-vdW-DF2's simulation.", "gases_given_off_less_taken_up_per_nm2": {"H2(g)": 8.4, "WH2Cp2(g)": -1.6, "C2H2(g)": 0.051}, "left_on_each_nm2": {"C2*": 4.7, "CCHCC*": 1.3, "CHCCHCHC*": 0.13}, "one_of_its_routes": "WH2Cp2(g) → W(s) + 2 CCHCC* + 5 H2(g) + C2*", "steps": [{"step": "WH2Cp2(g) → WH2Cp2*", "values": "as above"}, {"step": "WH2Cp2* → WHCp2* + H*", "values": "as above"}, {"step": "WHCp2* → WCp2* + H*", "values": "as above"}, {"step": "WCp2* → W(cyclo[CCHCHCHCH])(Cp)* + H*", "values": "as above"}, {"step": "W(cyclo[CCHCHCHCH])(Cp)* → W(Cp)* + cyclo[CCHCHCHCH]*", "values": "as above"}, {"step": "W(Cp)* → W* + (Cp)*", "values": "as above"}, {"step": "(Cp)* → CHCHCHCHCH*", "values": "as above"}, {"step": "cyclo[CCHCHCHCH]* → CHCHCHCHC*", "values": "as above"}, {"step": "CHCHCHCHCH* → CHCHCHCHC* + H*", "values": "as above"}, {"step": "CHCHCHCHC* → CHCCHCHC* + H*", "times": "2", "values": "as above"}, {"step": "CHCCHCHC* → CCHCHC* + CH*", "times": "2", "values": "as above"}, {"step": "CCHCHC* → CCHCC* + H*", "times": "2", "values": "as above"}, {"step": "CH* → C* + H*", "times": "2", "rev-vdW-DF2": [0.11, 1.28, 0.6, 2.8, 4.4], "r²SCAN+rVV10": [0.01, 1.27, 0.7, 2.9, 4.4], "optB88-vdW": [0.17, 1.33, 0.1, 2.3, 4.0], "RPBE": [0.25, 1.32, 0.2, 2.5, 4.1], "bonds_at_the_saddle": "C–H 1.58 Å", "log10_prefactor": 14.1}, {"step": "2 C* → C2*", "rev-vdW-DF2": [-0.17, 1.71, -4.8, -1.7, 0.5], "r²SCAN+rVV10": [-0.07, 1.87, -6.5, -3.1, -0.7], "optB88-vdW": [-0.24, 1.65, -4.1, -1.1, 1.0], "RPBE": [-0.37, 1.5, -2.5, 0.2, 2.2], "bonds_at_the_saddle": "C–C 2.04 Å", "log10_prefactor": 13.4}, {"step": "2 H* → H2*", "times": "5", "rev-vdW-DF2": [1.03, 1.07, 2.5, 4.6, 6.0], "r²SCAN+rVV10": [1.21, 1.23, 0.6, 3.0, 4.8], "optB88-vdW": [1.0, 1.05, 2.8, 4.7, 6.1], "RPBE": [1.01, 1.06, 2.7, 4.7, 6.1], "bonds_at_the_saddle": "H–H 1.05 Å", "log10_prefactor": 14.0}, {"step": "H2* → H2(g)", "times": "5", "rev-vdW-DF2": [0.43, 0.43, 10.3, 11.0, 11.5], "r²SCAN+rVV10": [0.58, 0.58, 8.8, 9.7, 10.4], "optB88-vdW": [0.37, 0.37, 11.0, 11.5, 11.9], "RPBE": [0.25, 0.25, 12.2, 12.6, 12.8], "log10_prefactor": 14.8}, {"step": "W* → W(s)", "values": "as above"}]}, "by_thermodynamics": {"about": "Each reactant's most favourable overall reaction by itself or with the film, whatever its rate, among the calculated solids and this network's gases, by rev-vdW-DF2's free energy at 300 °C.", "WH2Cp2": {"reaction": "9 W(s) + WH2Cp2(g) → 10 WC(s) + 6 H2(g)", "electronic energy, and free energy at 200, 300 and 400 °C with each gas at 1 bar, in eV": {"rev-vdW-DF2": [-6.65, -10.3, -10.79, -11.28], "r²SCAN+rVV10": [-6.09, -9.73, -10.22, -10.72], "optB88-vdW": [-6.27, -9.92, -10.41, -10.9], "RPBE": [-3.11, -6.76, -7.25, -7.74]}, "agreement": "The functionals agree on the sign at 300 °C, where they differ by up to 3.54 eV, or 37% of its mean size."}, "CH3OH": {"reaction": "1.362 W(s) + CH3OH(g) → 0.02128 W17O47(s) + WC(s) + 2 H2(g)", "electronic energy, and free energy at 200, 300 and 400 °C with each gas at 1 bar, in eV": {"rev-vdW-DF2": [-1.29, -1.99, -2.04, -2.11], "r²SCAN+rVV10": [-1.2, -1.9, -1.96, -2.02], "optB88-vdW": [-1.41, -2.11, -2.16, -2.23], "RPBE": [-0.6, -1.29, -1.35, -1.41]}, "agreement": "The functionals agree on the sign at 300 °C, where they differ by up to 0.81 eV, or 43% of its mean size."}}, "decomposition_in_the_gas": {"method": "Single points in Gaussian bases in our DFT code, on PBE0-D3(BJ) structures, for the single steps that a search with the learned potential OrbMol-v2 found likeliest. Saddles have transition-state theory's rates, and bonds that break without one a ceiling, from rejoining at every collision. The rates are for 10 Pa of the vapour in 100 Pa of N2, and are forward ones alone, so less is lost where the products rejoin. Surfaces, chains and routes of several steps aren't counted, and can be far faster. Against 5 measured rates of silanes' and aluminium alkyls' eliminations at high pressure, the rates were off by a mean factor of 18.1 in ωB97M-V, 19.8 in PBE0-D3(BJ) and 86.0 in r²SCAN-D4. As free-energy barriers, in ωB97M-V, 8 differences between them of over 0.2 eV (0.68 on average) were 29% off, and 100% had the right sign. So ωB97M-V missed our pass mark (tenfold, with differences under 50% off and 85% right in sign). No transition metal's rate was checked, nor the slowing at low pressure. These rates aren't in the simulation.", "WH2Cp2": {"fastest_at_400_°C": "WH2Cp2 → WCp2 + H2", "doubts": ["Some of these results are doubtful; see the notes after them."], "log10 of a ceiling on the calculated channels' forward rate per second at 200, 300 and 400 °C": {"ωB97M-V": [0.0, 3.2, 5.3], "PBE0-D3(BJ)": [-0.8, 2.5, 4.8], "r²SCAN-D4": [-0.6, 2.7, 5.0], "ωB97M(2)": [-3.0, 0.8, 3.4], "CCSD(T)": [-1.4, 2.0, 4.4]}, "notes_on_the_results": {"doubts": ["The fastest channel, WH2Cp2 → WCp2 + H2, needs a change of spin, so its real rate may be lower by many powers of ten."]}}, "CH3OH": {"fastest_at_400_°C": "CH3OH → CH3 + OH", "log10 of a ceiling on the calculated channels' forward rate per second at 200, 300 and 400 °C": {"ωB97M-V": [-27.2, -20.1, -15.0], "PBE0-D3(BJ)": [-26.3, -19.3, -14.4], "r²SCAN-D4": [-24.5, -17.9, -13.2], "ωB97M(2)": [-27.5, -20.3, -15.2], "CCSD(T)": [-26.8, -19.7, -14.8]}}}}, "simulated_growth": {"about": "Simulated every 25 °C. Growth is the metal's atoms a nm² in the last cycle, and counts from 0.15. It's unlimited, as in chemical vapour deposition, if it's over 30 or if a dose of the precursor by itself still deposits over a quarter as much after 200 to 1,900 s of it, on the shared steps, which lack any traps or routes that this cycle's add. That deposit may then still be changing, by tenfold or more. What one reactant deposits otherwise is named at about that share, and etching is a net loss of the metal. Such rates assume an endless supply of gas. Self-limited growth needn't be saturated, since the cycle may clear the residues that stop a reactant by itself. A window is where growth is self-limited, the metal's share of the deposit is within 9 at.% of the film's, the precursor doesn't go on depositing with its residues, and no foreign solid is named. One is named only if it's favoured at the end of every dose (in unlimited growth, of the precursor's), among the elements and the incomplete set of compounds, nearly all binary, that were calculated. The face also has to hold over one atom a nm² of each of its foreign elements, even if only in whole ligands, so a solid may be favoured within a window too. Of several, the one that gains most for each of its atoms is named, though another may be more stable. All four functionals put every checked deposition from a halide, a carbonyl or RuO4 too far uphill, by about half of its enthalpy's mean size, so a lack of growth, or etching, may be false even where they agree.", "doubt": "As the precursor lands, a ligand already lets go of much of its hold on the metal, so its binding includes that, and its first barriers aren't those of the whole molecule. Whether a search finds such a form is partly chance, and can make similar precursors' binding differ by over 2 eV. The precursor's carbon has no sink in the model's main runs, so any that stays shuts the face, and limits the growth by assumption. A lack of deposition by the precursor alone, or a window's upper end, is therefore no sign that it's stable. In the other limit, if its carbon can also become graphite with no barrier, which may be too easy, the precursor alone first goes on depositing at 150 °C in rev-vdW-DF2. Only bare C atoms and chains become graphite, so any other fragments can jam the face, and delay that by over 100 K.", "rev-vdW-DF2": {"outcomes": {"50 to 650 °C": "no growth of W, with solid C favoured"}, "°C": [100, 150, 200, 250, 300, 350, 400], "W in a cycle": [0, 0, 0, 0, 0, 0, 0], "W from the precursor alone, with no sink for its carbon": [0, 0, 0, 0, 0, 0, 0], "W from the precursor alone, if its residues can form solids, and its carbon graphite, with no barrier": [0, 0.72, 2.1, 7.6, 89, 930, 7000], "C left in broken ligands by its first dose": [18, 18, 18, 17, 17, 16, 15], "at_400_°C_where_the_cycles_give_no_growth": {"left_on_each_nm2": {"C2*": 5.1, "CCHCC*": 1.2}}}, "r²SCAN+rVV10": {"outcomes": {"50 to 650 °C": "no growth of W, with solid C favoured"}, "°C": [100, 150, 200, 250, 300, 350, 400], "W in a cycle": [0, 0, 0, 0, 0, 0, 0], "W from the precursor alone, with no sink for its carbon": [0, 0, 0, 0, 0, 0, 0], "W from the precursor alone, if its residues can form solids, and its carbon graphite, with no barrier": [0, 0.017, 1.6, 3.0, 22, 220, 1900], "C left in broken ligands by its first dose": [15, 18, 18, 18, 17, 16, 16], "at_400_°C_where_the_cycles_give_no_growth": {"left_on_each_nm2": {"C2*": 6.1, "CCHCC*": 0.59}}}, "optB88-vdW": {"outcomes": {"50 to 650 °C": "no growth of W, with solid C favoured"}, "°C": [100, 150, 200, 250, 300, 350, 400], "W in a cycle": [0, 0, 0, 0, 0, 0, 0], "W from the precursor alone, with no sink for its carbon": [0, 0, 0, 0, 0, 0, 0], "W from the precursor alone, if its residues can form solids, and its carbon graphite, with no barrier": [0, 0.89, 2.0, 6.6, 82, 880, 6200], "C left in broken ligands by its first dose": [18, 18, 18, 17, 17, 16, 16], "at_400_°C_where_the_cycles_give_no_growth": {"left_on_each_nm2": {"C2*": 4.6, "CCHCC*": 1.5}}}, "RPBE": {"outcomes": {"50 to 650 °C": "no growth of W, with solid C favoured"}, "°C": [100, 150, 200, 250, 300, 350, 400], "W in a cycle": [0, 0, 0, 0, 0, 0, 0], "W from the precursor alone, with no sink for its carbon": [0, 0, 0, 0, 0, 0, 0], "W from the precursor alone, if its residues can form solids, and its carbon graphite, with no barrier": [0.15, 2.3, 26, 450, 5000, 37000, 100000], "C left in broken ligands by its first dose": [18, 18, 17, 16, 15, 14, 14], "at_400_°C_where_the_cycles_give_no_growth": {"left_on_each_nm2": {"C2*": 7.0}}}, "rev-vdW-DF2, if every adsorbate crowds every other": {"50 to 75 °C": "no growth of W, with solid WC favoured", "100 to 650 °C": "no growth of W, with solid C favoured"}}, "one_simulated_cycle": {"about": "Cycle 100 of rev-vdW-DF2's simulation at 400 °C, on each nm². Only the largest amounts are given.", "doses": [{"dose": "WH2Cp2", "gases_given_off_less_taken_up": {}, "left_after_its_purge": {"C2*": 5.1, "CCHCC*": 1.2}}, {"dose": "CH3OH", "gases_given_off_less_taken_up": {}, "left_after_its_purge": {"C2*": 5.1, "CCHCC*": 1.2}}]}, "simulated_window_up_to_400_°C": {"rev-vdW-DF2": "none", "r²SCAN+rVV10": "none", "optB88-vdW": "none", "RPBE": "none", "agreement": "No functional has one.", "rev-vdW-DF2, if every adsorbate crowds every other": "none", "rev-vdW-DF2, if the steps whose tops weren't found have no barrier": "none"}}